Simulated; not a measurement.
{"property": "formation energy and charge levels of a defect in a 2D semiconductor or insulator", "host": "monolayer MoS₂ (2H)", "formula": "MoS2", "defect": "P on a site of S beside P on a site of S in the same plane of atoms", "symbol": "P_S–P_S", "series": ["Atoms on a site of S, beside another of the same in the same plane of atoms, in monolayer MoS₂, with what is put in changing", "Monolayers with P on the site of an anion beside P on the site of an anion in the same plane of atoms, with the host changing"], "method": "Plane-wave PAW DFT in our DFT code, on a free-standing monolayer that repeats only in its plane, with no symmetry and no vibrations. r²SCAN+rVV10 made 79 rough relaxations in a cell of 48 sites at one k-point, from different sites, remade bonds, random moves and net spins, and from the lowest neutral shapes among 120 relaxations in a learned potential. The search had no starts from the learned potential PET-MAD. In 3,051 other cases its starts gave a neutral form over 0.1 eV (4% of a typical gap) below the other first starts' in 1.0%, and such a form of another defect in 2.4%. That test covered only neutral states. r²SCAN+rVV10 relaxed the lowest few at each charge in the main cell of 108 sites at Γ, and HSE06, which has no dispersion here, relaxed the lowest few of those, and each charge's shape at the next. r²SCAN+rVV10 also tried HSE06's lowest. rev-vdW-DF2 relaxed only r²SCAN+rVV10's lowest, or failing that HSE06's. Each of these three functionals has its own lattice, which is held. Forces were brought under 0.025 eV/Å. The charges from −2 to +2 were tried. The screened hybrid is a single point on HSE06's structure. It is r²SCAN with a share of exact exchange that follows the sheet's calculated screening, from 6% at short range to 100% at long range. Spin–orbit coupling is only in the values that name it, which are single points with any moment along the normal. Each listed charge's lowest state in the main cell was tested by our DFT code's search for lower electronic states. A charged cell is corrected to a lone defect by our own form of the dielectric-slab correction (after Komsa and others, Phys. Rev. X 4, 031044), with r²SCAN+rVV10's static polarisabilities and the far atoms' potentials. The large cell has 243 sites.", "lab_check_and_known_error": "This kind missed its lab check for levels, sites and ionisation energies, and passed it for the type of doping. The levels were measured by tunnelling in Mo and W dichalcogenides on substrates, while these sheets are free, and are themselves uncertain by 0.1 to 0.35 eV. With spin–orbit shifts added, HSE06's one-electron levels missed 21 measured depths by 0.30 eV on average (14% of the gap, against a mark of 10%), mostly by being shallower, and ordered 87% of clearly different pairs rightly. Its charge transition levels missed 12 by 0.29 eV (15%), the screened hybrid's by 0.27 (14%), and both ordered only 55% rightly. HSE06 had the measured type of doping in 24 of 26 cases, and the site, shape or spin in 10 of 14, some of them measured on thicker crystals, and two hosts' ionisation energies missed by 3% on average. Before doubtful measurements were set aside those were 25 of 29, 10 of 15 and, for three hosts, 6%. No formation energy was checked against a measurement. In r²SCAN+rVV10, and mostly in Mo and W dichalcogenides, a cell about twice as large moved formation energies and levels by 0.02 eV on average (under 1% of the mean energy or gap), though a shallow carrier's can move by 0.2. In that functional VASP repeated 49 formation energies to 0.02 eV on average (0.7% of their mean size), and 99 levels to under 0.01 eV (0.3% of the gap). In 59 cases from across this kind, a search with three times the starts found an HSE06 state that was over 0.1 eV lower (4% of a typical gap) at 10 of 195 charges, by up to 0.85 eV, though at none in a Mo or W dichalcogenide.", "definitions": "A defect counts as named while its guests stay near their sites and no other atom leaves its own by most of a bond. Other defects of the same atoms, such as swaps, weren't searched in full. Charge transition levels are thermodynamic, between the lowest shapes and spins found at each charge, and include the weakly screened energy of charging a sheet in vacuum. Of the band gaps, only the screened hybrid's and G₀W₀'s have that energy too, so a level just beyond another method's edge (a negative depth) can be inside a free sheet's gap. The screened hybrid's depths can be a few tenths of an eV too large, as its gap is mostly wider than G₀W₀'s and lacks spin–orbit coupling. A substrate or a dielectric would narrow the gap, and make donors and acceptors shallower. A carrier spreads over the cell if its mean weight on the outer half of the atoms is over 60% of that on all. A charge that is only such a carrier isn't counted, and a method that doesn't hold a charge has no value for its levels. A defect that is positive at mid-gap acts as a donor, and one that is negative as an acceptor, while a neutral one may still be a deep trap. There two charges are given where a level lies within 0.1 eV, and a neutral defect's spread carrier counts as given up. The screening length is 2π times the in-plane polarisability. One-electron levels are Kohn–Sham eigenvalues above that method's valence band, aligned by the far atoms with no charge correction. They're among the ten bands on either side of the last filled one, less those that spread over the cell. Without spin or spin–orbit coupling each holds two electrons. HSE06's solid reservoirs have r²SCAN+rVV10's cells, which are scaled to its own minimum unless they hold layers, chains or molecules. In a limit that is rich in one of the host's elements, the monolayer sets the other's, and no further compound is considered. A method in which the monolayer is unstable against its elements has no such limits. Heights count from the bent sheet, and nearest atoms are in Å from the defect's middle, with z along the normal. Moments are Hirshfeld's. A small v is a vacancy.", "notes": ["In HSE06 the level to the charge +2 lies well inside the valence band, and isn't listed."], "host_values": {"lattice_constants_Å": {"HSE06": [3.15], "r²SCAN+rVV10": [3.172], "rev-vdW-DF2": [3.17]}, "bonds_in_HSE06_Å": {"Mo–S": [2.39]}, "band_gap_eV": {"HSE06": 2.22, "screened hybrid": 2.75, "r²SCAN+rVV10": 1.77, "rev-vdW-DF2": 1.73, "r²SCAN+rVV10 with spin–orbit coupling": 1.73, "G₀W₀ from r²SCAN, on HSE06's structure": 2.49}, "valence_band_from_the_vacuum_eV": {"HSE06": -6.38, "screened hybrid": -6.66, "r²SCAN+rVV10": -6.16, "rev-vdW-DF2": -6.16, "r²SCAN+rVV10 with spin–orbit coupling": -6.12}, "static_screening_length_in_r²SCAN+rVV10_Å": 42.2, "formation_energy_eV_per_formula_unit": {"HSE06": -2.92, "r²SCAN+rVV10": -2.78, "rev-vdW-DF2": -2.68}}, "formation_energy_when_neutral_eV": {"from black P and α-S": {"HSE06": 4.02, "r²SCAN+rVV10": 4.1, "rev-vdW-DF2": 3.85, "r²SCAN+rVV10 in the large cell": 4.09}, "on the two limits": "They are lower bounds, since a guest's own compounds with the host's elements may form first, which can raise them by several eV.", "Mo-rich, with P from black P": {"HSE06": 1.1, "r²SCAN+rVV10": 1.33, "rev-vdW-DF2": 1.17}, "S-rich, with P from black P": {"HSE06": 4.02, "r²SCAN+rVV10": 4.1, "rev-vdW-DF2": 3.85}}, "energy_to_part_it_into_its_two_neutral_defects_eV": {"HSE06": 0.14, "r²SCAN+rVV10": 0.05, "rev-vdW-DF2": 0.18}, "charge_with_the_Fermi_level_at_mid_gap": {"HSE06": "-1", "screened hybrid": "-1", "r²SCAN+rVV10": "-1", "rev-vdW-DF2": "-1"}, "charges_stable_within_the_gap": {"HSE06": [0, -1, -2], "screened hybrid": [0, -1, -2]}, "charge_transition_levels": [{"transition": "(+1/0)", "caution": "Some of these results are doubtful; see the notes after them.", "from_the_vacuum_eV": {"HSE06": -6.8, "screened hybrid": -6.79, "r²SCAN+rVV10": -6.82, "rev-vdW-DF2": -6.94, "r²SCAN+rVV10 with spin–orbit coupling": -6.82, "r²SCAN+rVV10 in the large cell": -6.83}, "above_the_valence_band_eV": {"HSE06": -0.42, "screened hybrid": -0.13, "r²SCAN+rVV10": -0.66, "rev-vdW-DF2": -0.78, "r²SCAN+rVV10 with spin–orbit coupling": -0.7, "r²SCAN+rVV10 in the large cell": -0.67}, "below_the_conduction_band_eV": {"HSE06": 2.64, "screened hybrid": 2.88, "r²SCAN+rVV10": 2.43, "rev-vdW-DF2": 2.51, "r²SCAN+rVV10 with spin–orbit coupling": 2.42, "r²SCAN+rVV10 in the large cell": 2.44}, "notes_on_the_results": {"caution": ["At the charge +1 the carrier is lower when spread over the cell in HSE06 and r²SCAN+rVV10, where a higher state that holds it is counted."]}}, {"transition": "(0/-1)", "from_the_vacuum_eV": {"HSE06": -5.56, "screened hybrid": -5.53, "r²SCAN+rVV10": -5.6, "rev-vdW-DF2": -5.52, "r²SCAN+rVV10 with spin–orbit coupling": -5.6, "r²SCAN+rVV10 in the large cell": -5.59}, "above_the_valence_band_eV": {"HSE06": 0.82, "screened hybrid": 1.13, "r²SCAN+rVV10": 0.56, "rev-vdW-DF2": 0.64, "r²SCAN+rVV10 with spin–orbit coupling": 0.53, "r²SCAN+rVV10 in the large cell": 0.57}, "below_the_conduction_band_eV": {"HSE06": 1.4, "screened hybrid": 1.62, "r²SCAN+rVV10": 1.2, "rev-vdW-DF2": 1.09, "r²SCAN+rVV10 with spin–orbit coupling": 1.2, "r²SCAN+rVV10 in the large cell": 1.2}}, {"transition": "(-1/-2)", "from_the_vacuum_eV": {"HSE06": -4.66, "screened hybrid": -4.64, "r²SCAN+rVV10": -4.6, "rev-vdW-DF2": -4.65, "r²SCAN+rVV10 with spin–orbit coupling": -4.6, "r²SCAN+rVV10 in the large cell": -4.62}, "above_the_valence_band_eV": {"HSE06": 1.72, "screened hybrid": 2.01, "r²SCAN+rVV10": 1.56, "rev-vdW-DF2": 1.51, "r²SCAN+rVV10 with spin–orbit coupling": 1.53, "r²SCAN+rVV10 in the large cell": 1.54}, "below_the_conduction_band_eV": {"HSE06": 0.5, "screened hybrid": 0.74, "r²SCAN+rVV10": 0.21, "rev-vdW-DF2": 0.22, "r²SCAN+rVV10 with spin–orbit coupling": 0.2, "r²SCAN+rVV10 in the large cell": 0.23}}], "agreement_of_the_methods": "HSE06, r²SCAN+rVV10 and rev-vdW-DF2 agree on the sign of the formation energy from the elements, and span 0.25 eV, or 6% of the largest. HSE06, screened hybrid, r²SCAN+rVV10 and rev-vdW-DF2 agree on its charge at mid-gap. From the vacuum, the 4 functionals' (+1/0) levels span 0.15 eV, or 7% of HSE06's gap. From the vacuum, the 4 functionals' (0/-1) levels span 0.08 eV, or 4% of HSE06's gap. From the vacuum, the 4 functionals' (-1/-2) levels span 0.06 eV, or 3% of HSE06's gap.", "states": [{"charge": 1, "method": "HSE06", "net_spin_μB": 1, "structure": "One P lies 0.78 Å beyond the sheet's outer plane of atoms, with 1 P at 2.15 Å, 1 S at 2.21 Å and 1 Mo at 2.42 Å. One P lies on a site of S, with 1 P at 2.15 Å and 3 Mo at 2.39, 2.41 and 2.47 Å. A site of S is empty, and around it Mo–Mo is 3.10 (×2) and 3.18 Å, against 3.15 Å in the perfect sheet. The two sites are 3.14 Å apart, in one plane of atoms. The P and the other P are 2.15 Å apart.", "largest_moments_μB": ["Mo 0.58", "Mo 0.11"], "Bader_charges_e": ["P +0.24", "P -0.41"], "one_electron_levels_in_the_gap_eV": {"HSE06": ["0.25: up, filled, 62% on Mo, 31% on S, 7% on P", "1.34: up, empty, 63% on Mo, 27% on S, 10% on P", "1.70: up, empty, 51% on Mo, 27% on S, 22% on P", "2.12: up, empty, 55% on Mo, 25% on S, 20% on P", "1.27: down, empty, 64% on Mo, 27% on S, 9% on P", "1.53: down, empty, 55% on Mo, 27% on S, 18% on P", "1.91: down, empty, 55% on Mo, 24% on S, 21% on P"], "r²SCAN+rVV10 with spin–orbit coupling": ["0.24: filled", "0.79: empty", "0.85: empty", "1.03: empty", "1.19: empty", "1.36: empty", "1.58: empty", "1.67: empty"]}, "charge_correction_eV": 0.8, "nearest_atoms": ["P -0.27 -0.40 2.30", "P -0.64 1.58 1.56", "S -2.20 -1.21 1.59", "Mo 2.46 -0.31 -0.05", "Mo 0.94 2.42 -0.03", "Mo -2.27 2.44 0.00", "Mo -0.65 -0.26 -0.09", "Mo 0.94 -3.01 -0.11", "S 4.00 -1.21 1.51", "S -0.59 -3.88 1.50", "S 2.47 1.48 1.53", "S 2.47 -3.87 1.49", "S 0.93 4.26 1.53", "S -0.67 1.57 -1.58", "S -2.25 4.28 1.54", "S 0.91 -1.18 -1.61", "S -3.83 1.56 1.57"]}, {"charge": 0, "method": "HSE06", "net_spin_μB": 0, "structure": "One P lies 0.11 Å outwards and 0.41 Å sideways from a site of S, with 1 P at 2.34 Å and 3 Mo at 2.43, 2.46 and 2.65 Å. One P lies 0.12 Å outwards and 0.41 Å sideways from a site of S, with 1 P at 2.34 Å and 3 Mo at 2.43, 2.46 and 2.65 Å. The two sites are 3.15 Å apart, in one plane of atoms. The P and the other P are 2.34 Å apart.", "Bader_charges_e": ["P -0.37", "P -0.36"], "one_electron_levels_in_the_gap_eV": {"HSE06": ["1.04: empty, 54% on Mo, 24% on P, 21% on S"], "r²SCAN+rVV10 with spin–orbit coupling": ["0.57 (×2): empty"]}, "nearest_atoms": ["P 0.59 -1.01 1.60", "P -0.59 1.01 1.60", "Mo 0.64 -3.13 0.01", "Mo -2.39 2.12 0.01", "Mo -0.91 -0.52 -0.26", "Mo 2.29 -0.42 -0.07", "Mo 0.78 2.20 -0.07", "S 2.35 1.36 1.49", "S -2.40 3.95 1.56", "S 2.22 -4.05 1.56", "S -2.44 -1.41 1.39", "S 0.75 4.00 1.52", "S 3.84 -1.35 1.52", "S -4.00 1.24 1.52", "S -0.92 -4.08 1.52", "S 0.75 -1.42 -1.66", "S -0.85 1.36 -1.66"], "next_states_found": [{"higher_by_eV": {"HSE06": 0.09}, "net_spin_μB": 2, "structure": "One P lies 0.07 Å inwards from a site of S, with 3 Mo at 2.37 Å. One P lies 0.07 Å inwards from a site of S, with 3 Mo at 2.37 Å. The two sites are 3.15 Å apart, in one plane of atoms. The P and the other P are 3.12 Å apart."}, {"higher_by_eV": {"HSE06": 0.21}, "net_spin_μB": 0, "structure": "One P lies 0.05 Å sideways from a site of S, with 3 Mo at 2.37 Å. One P lies 0.05 Å sideways from a site of S, with 3 Mo at 2.37 Å. The two sites are 3.15 Å apart, in one plane of atoms. The P and the other P are 3.23 Å apart."}]}, {"charge": -1, "method": "HSE06", "net_spin_μB": 1, "structure": "One P lies 0.07 Å inwards from a site of S, with 3 Mo at 2.35 and 2.38 (×2) Å. One P lies 0.06 Å outwards from a site of S, with 3 Mo at 2.42 (×2) and 2.46 Å. The two sites are 3.15 Å apart, in one plane of atoms. The P and the other P are 3.14 Å apart.", "largest_moments_μB": ["P 0.36", "Mo 0.17", "Mo 0.11", "P 0.08"], "Bader_charges_e": ["P -0.40", "P -0.44"], "one_electron_levels_in_the_gap_eV": {"HSE06": ["0.08: up, filled, 57% on Mo, 29% on S, 15% on P", "0.13: up, filled, 68% on Mo, 24% on S, 8% on P", "0.05: down, filled, 52% on Mo, 25% on S, 23% on P", "0.14 (×2): down, filled, 68% on Mo, 24% on S, 7% on P", "0.93: down, empty, 40% on Mo, 39% on P, 21% on S"], "r²SCAN+rVV10 with spin–orbit coupling": ["0.00: filled", "0.09 (×2): filled", "0.14 (×2): filled", "0.47: empty"]}, "charge_correction_eV": 0.76, "nearest_atoms": ["P 0.78 -1.36 1.48", "P -0.78 1.36 1.60", "Mo -0.81 -0.48 -0.01", "Mo 2.40 -0.48 -0.01", "Mo 0.79 -3.23 -0.01", "Mo -2.35 2.24 -0.02", "Mo 0.79 2.26 -0.01", "S 0.80 -1.40 -1.55", "S -0.78 1.35 -1.56", "S -2.35 4.05 1.54", "S 0.79 4.06 1.54", "S 2.36 1.34 1.54", "S -3.92 1.33 1.54", "S -0.79 -4.12 1.54", "S 2.38 -4.12 1.55", "S -2.38 -1.39 1.53", "S 3.96 -1.40 1.54"]}, {"charge": -2, "method": "HSE06", "net_spin_μB": 0, "structure": "One P lies 0.06 Å outwards from a site of S, with 3 Mo at 2.43 Å. One P lies 0.06 Å outwards from a site of S, with 3 Mo at 2.43 (×2) and 2.45 Å. The two sites are 3.15 Å apart, in one plane of atoms. The P and the other P are 3.09 Å apart.", "Bader_charges_e": ["P -0.46", "P -0.46"], "one_electron_levels_in_the_gap_eV": {"HSE06": ["0.15: filled, 49% on Mo, 28% on P, 24% on S", "0.23: filled, 67% on Mo, 26% on S, 7% on P", "0.35 (×2): filled, 55% on Mo, 23% on S, 22% on P"], "r²SCAN+rVV10 with spin–orbit coupling": ["0.13 (×2): filled", "0.19 (×2): filled", "0.32 (×2): filled", "0.38 (×2): filled"]}, "charge_correction_eV": 3.11, "nearest_atoms": ["P 0.77 -1.34 1.58", "P -0.77 1.34 1.58", "Mo 0.79 -3.17 -0.04", "Mo -2.35 2.27 -0.04", "Mo 2.36 -0.46 -0.03", "Mo 0.78 2.28 -0.04", "Mo -0.78 -0.45 -0.06", "S -2.33 -1.35 1.52", "S 2.34 1.35 1.52", "S -0.78 -4.07 1.52", "S -3.91 1.36 1.52", "S -2.35 4.07 1.53", "S 2.35 -4.07 1.53", "S 3.92 -1.36 1.53", "S 0.78 4.08 1.53", "S 0.81 -1.37 -1.59", "S -0.78 1.38 -1.59"]}], "lowest_neutral_shapes_of_the_search": [{"method": "r²SCAN+rVV10, roughly, in the small cell", "above_the_lowest_eV": 0.0, "net_spin_μB": 0, "structure": "One P lies 0.12 Å outwards and 0.41 Å sideways from a site of S, with 1 P at 2.37 Å and 3 Mo at 2.44, 2.48 and 2.67 Å. One P lies 0.12 Å outwards and 0.41 Å sideways from a site of S, with 1 P at 2.37 Å and 3 Mo at 2.45, 2.47 and 2.66 Å. The two sites are 3.18 Å apart, in one plane of atoms. The P and the other P are 2.37 Å apart."}, {"method": "r²SCAN+rVV10, roughly, in the small cell", "above_the_lowest_eV": 0.01, "net_spin_μB": 2, "structure": "One P lies 0.07 Å inwards from a site of S, with 3 Mo at 2.38 (×2) and 2.39 Å. One P lies 0.07 Å inwards from a site of S, with 3 Mo at 2.38 (×2) and 2.39 Å. The two sites are 3.17 Å apart, in one plane of atoms. The P and the other P are 3.14 Å apart."}], "run_times": ["r²SCAN+rVV10 single point in our DFT code (48 atoms): 16 s on 4 vCPUs (AMD EPYC).", "r²SCAN+rVV10 rough relaxations of the search, up to eight in turn, in our DFT code, 19 runs (48 atoms): 45 to 965 s each on 4 vCPUs (AMD EPYC, AMD EPYC 9755, Intel Xeon).", "relaxations with a learned potential, and not DFT (48 atoms): 7 s on one shared H100.", "r²SCAN+rVV10 single point in our DFT code, 7 runs (108 atoms): 25 to 113 s each on 16 vCPUs (AMD EPYC, AMD EPYC 9755, Intel Xeon 6975P-C).", "r²SCAN+rVV10 relaxation in our DFT code, 15 runs (108 atoms): 66 to 468 s each on 16 vCPUs (AMD EPYC 9755, Intel Xeon 6975P-C).", "HSE06 single point in our DFT code (108 atoms): 13 s on one H200.", "HSE06 relaxation in our DFT code, 11 runs (108 atoms): 11 to 28 s each on one H100.", "HSE06 search for a lower electronic state in our DFT code, 6 runs (108 atoms): 30 to 45 s each on one H100.", "r²SCAN+rVV10 search for a lower electronic state in our DFT code, 6 runs (108 atoms): 319 to 576 s each on 16 vCPUs (AMD EPYC 9755, Intel Xeon 6975P-C).", "screened hybrid single point in our DFT code (108 atoms): 22 s on one H200.", "screened hybrid single point with a search for a lower electronic state in our DFT code, 5 runs (108 atoms): 37 to 75 s each on one H100.", "rev-vdW-DF2 single point in our DFT code (108 atoms): 21 s on 16 vCPUs (AMD EPYC).", "rev-vdW-DF2 relaxation with a search for a lower electronic state in our DFT code, 5 runs (108 atoms): 77 to 302 s each on 16 vCPUs (AMD EPYC 9755).", "r²SCAN+rVV10 spin–orbit single point in our DFT code (108 atoms): 10 s on one H200.", "r²SCAN+rVV10 spin–orbit single point with a search for a lower electronic state in our DFT code, 5 runs (108 atoms): 15 to 36 s each on one H100.", "r²SCAN+rVV10 single point in our DFT code (243 atoms): 14 s on one H200.", "r²SCAN+rVV10 relaxation in our DFT code, 5 runs (243 atoms): 17 to 28 s each on one H100."]}